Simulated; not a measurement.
{"series": "desorption of a radical, as the face changes (reaction: CH₃* → CH₃(g); crystal: AlAs; cover of the other sites: none; other atom's group: nothing)", "what_changes": "the face", "about": "These values are gathered from the members' own records, and the series may have further members that aren't given here. A pair of members is compared in the methods that have both. The methods disagree on it if two put it in opposite orders, each by more than any stated margin, and it's otherwise too close to tell if one is within that margin. Signs are counted likewise. A percentage is null where the mean size is within the margin. Agreement between methods doesn't show that they're right.", "quantities": [{"quantity": "the desorption energy, in eV", "methods_and_checks": ["Plane-wave PAW DFT on slabs in the DFT code, with no zero-point terms. A learned potential proposed the structures, r²SCAN+rVV10 converged them, and any other method is a single point on those. Too few measurements were found to check this sort of step. Against the measured barrier to methyl's desorption from GaAs(001), whose face and coverage needn't be ours, r²SCAN+rVV10 was 0.37 eV too low (19% of its size). On the same structures the error was 0.26 eV (13%) in HSE06-D3(BJ), 0.36 eV (18%) in rev-vdW-DF2, 0.74 eV (38%) in RPBE. RPBE has no dispersion term, so can put a state that dispersion binds, as it does a large adsorbed molecule, far too high. The methods' agreement is therefore also counted without it."], "members": [{"member": "(001)-c(4×4)β, at a surface As atom", "r²SCAN+rVV10": 1.2, "HSE06-D3(BJ)": 1.29, "rev-vdW-DF2": 1.38, "RPBE": 0.95}, {"member": "(110), at a surface Al atom", "r²SCAN+rVV10": 1.5, "HSE06-D3(BJ)": 1.59, "rev-vdW-DF2": 1.59, "RPBE": 1.2}], "agreement": {"margin": 0.03, "all methods but RPBE": {"on_each_member's_sign": {"agree": 2, "disagree": 0}, "on_each_pair's_order": {"agree": 1, "disagree": 0}}, "all methods": {"on_each_member's_sign": {"agree": 2, "disagree": 0}, "on_each_pair's_order": {"agree": 1, "disagree": 0}}, "HSE06-D3(BJ) against r²SCAN+rVV10": {"on_each_member's_sign": {"agree": 2, "disagree": 0}, "on_each_pair's_order": {"agree": 1, "disagree": 0}, "mean_difference": 0.09, "mean_absolute_difference_as_percent_of_the_mean_size": 6.7, "mean_absolute_difference_in_changes_between_members_as_percent_of_their_mean_size": 0.0}, "rev-vdW-DF2 against r²SCAN+rVV10": {"on_each_member's_sign": {"agree": 2, "disagree": 0}, "on_each_pair's_order": {"agree": 1, "disagree": 0}, "mean_difference": 0.135, "mean_absolute_difference_as_percent_of_the_mean_size": 10.0, "mean_absolute_difference_in_changes_between_members_as_percent_of_their_mean_size": 30.0}, "RPBE against r²SCAN+rVV10": {"on_each_member's_sign": {"agree": 2, "disagree": 0}, "on_each_pair's_order": {"agree": 1, "disagree": 0}, "mean_difference": -0.275, "mean_absolute_difference_as_percent_of_the_mean_size": 20.4, "mean_absolute_difference_in_changes_between_members_as_percent_of_their_mean_size": 16.7}}}]}